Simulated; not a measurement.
{"formula": "LiPaZrS4", "space_group": "Imma", "property": "plasma frequency and Fermi velocity", "method": {"name": "r²SCAN", "program": "The DFT code and BoltzTraP2 26.3.1", "known_error": "In our tests on 28 metals, its plasma frequencies missed the measured ones by 13% in the median and were mostly too high, most of all in the magnets Fe and FeSn, at 1.7 and 2.6 times the measured."}, "notes": ["BoltzTraP2 interpolated the bands from 749 irreducible k-points. The sums over the Fermi surface are at 300 K, without spin–orbit coupling. The plasma frequency is Drude's, unscreened. All electrons are taken to have one mean free path λ, which isn't calculated. Correlations that make electrons heavier are left out.", "In reality an actinide's 5f bands are much changed by spin–orbit coupling and by correlation, which are left out, so these figures are only a rough guide wherever those bands reach the Fermi level.", "These are the figures of the magnetic order that is given, and can change much with that order.", "The remaining notes are on the crystal's structure and ground state.", "Few compounds of Pa have been made, so a missing competing phase is likelier than usual.", "A partly filled 5f shell has several states in r²SCAN, and a calculation can end in one that is up to 0.1 eV per atom above the lowest, with another gap and another ranking of the magnetic orders.", "r²SCAN puts the filled 5f levels of protactinium too high and the empty ones too low, which can close a gap, and then makes its magnetic order unreliable.", "r²SCAN can give a metal moments that are too large, or that the real one lacks, and can choose the wrong order."], "caution": "The crystal's structure or ground state is in some doubt; see the notes after the results.", "structure": {"cell": {"a": 7.438, "b": 8.054, "c": 10.87}, "sites": [["Li", "4e", 0, 0.25, 0.6356], ["Pa", "4a", 0, 0, 0], ["Zr", "4c", 0.25, 0.25, 0.25], ["S", "8h", 0, 0.021, 0.25], ["S", "8i", 0.2469, 0.25, 0.0097]], "relaxed_in": "r²SCAN", "starting_structure": "a calculated one from the Alexandria database"}, "values": {"plasma_frequency_eV": 1.42, "rms_fermi_velocity_1e5_m_per_s": 2.03, "resistivity_times_mean_free_path_1e-16_ohm_m2": 53.3, "lowest_plasma_frequency_eV": 1.0, "highest_plasma_frequency_eV": 2.0, "resistivity_times_mean_free_path_along_best_axis_1e-16_ohm_m2": 29.3, "resistivity_times_mean_free_path_along_worst_axis_1e-16_ohm_m2": 94.8, "spin_polarisation_of_current_percent": 40}, "ground_state": {"method": "r²SCAN", "program": "dft", "energy_above_hull_meV_per_atom": 49, "magnetic_order": "ferromagnetic"}, "notes_on_the_results": {"notes": ["The plasma frequency is 2.00 eV along a, 1.02 along b and 1.00 along c, with a root mean square of 1.42.", "The resistivity times λ is 29.3 × 10⁻¹⁶ Ω m² along a, 86.2 along c and 94.8 along b, with a harmonic mean of 53.3.", "The mean plasma frequency is 1.19 eV for the majority spin and 0.78 eV for the minority spin, which add in squares. In these sums the two spins have 0.35 and 0.09 states per eV and atom, with root-mean-square velocities of 1.91 and 2.47 × 10⁵ m/s. With one relaxation time, the current's spin polarisation is 40%, in favour of the majority spin.", "The remaining notes are on the crystal's structure and ground state.", "The ground state's moments on protactinium are the spins alone, without the orbital moments that spin–orbit coupling brings. The real moments on protactinium, and their order, may be quite different, or they may vanish.", "Spin–orbit coupling takes the ground state's density of states at the Fermi level from 0.46 to 0.61 per eV per atom. So large a change may come from a sharp peak, and is then unreliable."]}, "run_times": {"this_property": ["r²SCAN single point with band energies, 7 runs (14 atoms, 360 k-points, spin-polarised): from 30 s (bands at 115 k-points) to 91 s (bands at 320 k-points) on 16 vCPUs, summing to 6.2 min.", "BoltzTraP2, band interpolation and Boltzmann transport, 4 runs (14 atoms, 11 bands): from 4 s (54 irreducible k-points) to 6 s (749 irreducible k-points) on 4 vCPUs (Intel Xeon), summing to 18 s.", "Together these used 1.7 vCPU-hours."]}}